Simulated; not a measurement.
{"formula": "Ca2H2(CN2)", "space_group": "P-3m1", "property": "relaxed structure and formation energy", "method": {"name": "r²SCAN", "program": "dft", "known_error": "On compounds other than oxides and halides in our tests, it missed measured formation enthalpies by 0.06 eV per atom and volumes by 1.6% on average. Its competing phases and elements may have used any of our builds. Put on one zero, their energies agreed within 0.13 meV per atom in nine of ten, but about one magnetic run in fifty ended in another state."}, "notes": ["A learned potential took the relaxation's first steps, and DFT finished it. No distortion of lower symmetry was looked for, except any that an order of spins or orbitals brings, so the crystal may be unstable against one.", "The hull is built from a list of measured and predicted phases of these elements, in the same method. Most of those were relaxed by a learned potential and then loosely by DFT, which in a few left the potential's cell as it was.", "The formation energy leaves out zero-point energy, which matters with so much hydrogen.", "The formation energy is relative to fcc Ca, graphite, N₂ molecules and H₂ molecules.", "Our list of phases has no other structure of this formula, so none was compared.", "The gap in r²SCAN is typically 20 to 30% too narrow, by our tests."], "structure": {"cell": {"a": 3.739, "c": 8.048}, "sites": [["Ca", "2d", "1/3", "2/3", 0.3017], ["C", "1a", 0, 0, 0], ["N", "2c", 0, 0, 0.1526], ["H", "2d", "1/3", "2/3", 0.5911]], "relaxed_in": "r²SCAN", "before_relaxation": {"source": "a calculated one from the Alexandria database", "space_group": "P-3m1", "cell": {"a": 3.768, "c": 8.069}, "sites": [["Ca", "2d", "1/3", "2/3", 0.3023], ["C", "1a", 0, 0, 0], ["N", "2c", 0, 0, 0.1534], ["H", "2d", "1/3", "2/3", 0.5906]]}}, "values": {"formation_energy_eV_per_atom": -0.855, "energy_above_hull_meV_per_atom": 18, "cohesive_energy_eV_per_atom": 4.57, "band_gap_eV": 3.28, "gap_is_direct": false, "least_direct_gap_eV": 4.08, "density_g_per_cm3": 2.08, "volume_Å3_per_atom": 13.92, "magnetic_order": "none", "dimensions_of_bonding": 3, "is_polar": false, "nearest_neighbours_Å": {"C–N": 1.23, "Ca–H": 2.32}, "neighbours": {"Ca": "4 H (3 at 2.32 and 1 at 2.33 Å) and 3 N at 2.47 Å", "C": "2 N at 1.23 Å (180° apart)", "N": "1 C at 1.23 Å and 3 Ca at 2.47 Å", "H": "4 Ca (3 at 2.32 and 1 at 2.33 Å)"}, "shortest_distances_of_other_pairs_Å": {"Ca–Ca": 3.74}, "lowest_mixture_of_other_formulas": [{"formula": "CaCN2", "space_group": "R-3m", "share_of_atoms": 0.571, "formation_energy_eV_per_atom": -1.025, "structure_is_from": "the Materials Project"}, {"formula": "CaH2", "space_group": "Pnma", "share_of_atoms": 0.429, "formation_energy_eV_per_atom": -0.673, "structure_is_from": "the Materials Project"}], "energy_above_that_mixture_meV_per_atom": 18}, "notes_on_the_results": {"notes": ["Through its 3 N and 4 H, Ca shares edges with 9 Ca. That count leaves out C.", "No moments survive from a start with parallel spins.", "The band gap is indirect, from a point near k = (0.09, 0.06, 0) to L. The least direct gap lies at L. Here k is in the reciprocal axes of the conventional cell."]}, "run_times": {"relaxation_and_ground_state": ["The learned potential PET-MAD, first guess at the structure, which DFT may not use (7 atoms): 11 s on 4 vCPUs (Intel Xeon).", "r²SCAN single point, 2 runs (7 atoms): 6 s (450 k-points) and 11 s (108 k-points, spin-polarised) on 4 vCPUs (Intel Xeon).", "r²SCAN relaxation (7 atoms, 108 k-points, 6 steps): 7 s on 4 vCPUs (Intel Xeon).", "r²SCAN single point with band energies, 3 runs (7 atoms, 108 k-points): from 6 s (bands at 34 k-points) to 8 s (bands at 15 k-points) on 4 vCPUs (Intel Xeon), summing to 22 s.", "Together these used 3.8 vCPU-minutes."]}}